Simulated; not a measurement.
{"material": "V(110) on NiGe(011) (MnP structure)", "family": "metal films on ceramics with which they would react", "design": {"metal": "V(110)", "substrate": "NiGe(011)"}, "interface": "V(110) on NiGe(011) (MnP structure)", "metal_structure": "bcc", "model": "A clean film on a clean face, at 0 K. It is strained to a common cell with at least six of its atoms to a layer, and never to a smaller one or a multiple of that, even where the two lattices match, so it usually meets the face at many different sites. The work of adhesion is the work to part them, or twice the metal's surface energy if that is less. The contact angle follows from it by the Young–Dupré equation.", "method": "r²SCAN+rVV10 with PAW at 450 eV, in the DFT code. The learned potential PET-MAD searched for the face's reconstruction and the film's placing, and DFT relaxed the lowest that it found, with the ceramic's lower half held and the film's outer layers rigid. There is no dipole correction. Each material's crystal and surface energy, and an insulator's band edges, were calculated once beforehand, and aren't among this design's timed runs.", "check_against_measurements": {"summary": "This method failed its check. On 45 pairs that would react, changes in the work of adhesion were 1.3 J/m² from those of liquid drops, mostly read at second hand, where 0.45 was allowed and predicting none gives 0.94. Under half of the large changes had the right sign. The drops' works were divided by 0.78, for temperature. A real drop lies on the products of its reaction, while this film lies on the unreacted crystal. The angle was not scored, and the height and any barrier are unchecked.", "properties": {}}, "work_of_adhesion_J_per_m2": 3.79, "work_to_part_J_per_m2": 3.79, "work_to_part_before_sides_relax_J_per_m2": 4.39, "work_to_part_by_PET_MAD_J_per_m2": 3.26, "given_back_as_sides_relax_J_per_m2": {"film": 0.19, "ceramic": 0.4}, "contact_angle_degrees": 73, "metal_surface_energy_J_per_m2": 2.92, "ceramic_surface_energy_mean_of_both_faces_J_per_m2": 1.6, "first_layer_above_highest_ceramic_atom_angstrom": 1.79, "first_layer_to_nearest_ceramic_atom": {"V–Ge": {"least_angstrom": 2.39, "mean_angstrom": 2.56, "film_atoms": 11, "film_atoms_near_the_least": 10, "near_means_within_angstrom": 0.35}, "V–Ni": {"least_angstrom": 2.51, "mean_angstrom": 2.78, "film_atoms": 11, "film_atoms_near_the_least": 8, "near_means_within_angstrom": 0.35}}, "in_the_top_angstrom_of_a_cell_of_the_bare_face": "2 Ge and 2 Ni", "area_angstrom2": 71.3, "film_principal_strains": [0.0432, -0.0078], "angle_as_laid_between_film_shortest_in_plane_bond_and_face_shortest_repeat_degrees": 43.6, "k_mesh": [4, 3, 1], "crystals": ["NiGe is indexed in Pnma, with a = 5.301 Å, b = 3.433 Å, c = 5.782 Å, as DFT relaxed it. It started from the Crystallography Open Database's entry 9008935, which PET-MAD relaxed first."], "structure_relaxed_by_PET_MAD": {"cell_angstrom": [[0.0, 6.724, 0.0], [-10.602, 0.0, 0.0], [0.0, 0.0, 26.687]], "elements": ["Ge", "Ge", "Ge", "Ge", "Ni", "Ni", "Ni", "Ni", "Ni", "Ni", "Ni", "Ni", "Ge", "Ge", "Ge", "Ge", "Ge", "Ge", "Ge", "Ge", "Ni", "Ni", "Ni", "Ni", "Ni", "Ni", "Ni", "Ni", "Ge", "Ge", "Ge", "Ge", "Ge", "Ge", "Ge", "Ge", "Ni", "Ni", "Ni", "Ni", "Ni", "Ni", "Ni", "Ni", "Ge", "Ge", "Ge", "Ge", "V", "V", "V", "V", "V", "V", "V", "V", "V", "V", "V", "V", "V", "V", "V", "V", "V", "V", "V", "V", "V", "V", "V", "V", "V", "V", "V", "V", "V", "V", "V", "V", "V", "V", "V", "V", "V", "V", "V", "V", "V", "V", "V", "V"], "positions_angstrom": [[-0.943, 6.198, 5.501], [-6.244, 6.198, 5.501], [-1.707, 2.836, 5.5], [-7.008, 2.836, 5.5], [-5.33, 1.479, 6.398], [-0.029, 1.479, 6.398], [-2.621, 4.841, 6.398], [-7.922, 4.841, 6.398], [-0.074, 4.187, 6.594], [-5.375, 4.187, 6.594], [-2.576, 0.824, 6.593], [-7.877, 0.824, 6.593], [-4.301, 6.178, 7.316], [-9.602, 6.178, 7.316], [-3.65, 2.815, 7.316], [-8.951, 2.815, 7.316], [-1.036, 1.02, 8.42], [-6.336, 1.02, 8.42], [-1.615, 4.382, 8.421], [-6.916, 4.382, 8.421], [-5.272, 2.991, 9.187], [-10.573, 2.991, 9.187], [-2.679, 6.353, 9.187], [-7.98, 6.353, 9.187], [0.022, 5.798, 9.488], [-5.318, 5.789, 9.513], [-2.659, 2.439, 9.491], [-7.932, 2.453, 9.547], [-4.337, 1.037, 10.319], [-9.55, 1.043, 10.424], [-3.714, 4.381, 10.423], [-8.994, 4.405, 10.441], [-1.014, 2.749, 11.27], [-6.318, 2.849, 11.379], [-1.575, 6.019, 11.25], [-6.872, 6.103, 11.381], [-5.254, 4.762, 12.487], [-10.634, 4.698, 12.393], [-2.708, 1.313, 11.951], [-7.853, 1.393, 12.293], [-10.942, 0.822, 12.54], [-5.319, 0.663, 12.58], [-2.495, 4.019, 12.519], [-7.874, 4.211, 12.628], [-4.314, 2.663, 13.068], [-9.617, 2.706, 13.129], [-3.386, 6.107, 13.11], [-9.04, 6.272, 13.023], [-9.304, 4.734, 14.943], [-10.202, 7.395, 14.962], [-12.106, 5.637, 14.768], [-11.358, 9.892, 14.813], [-13.176, 8.134, 14.702], [-15.256, 6.264, 15.124], [-14.13, 10.72, 14.964], [-16.096, 8.62, 15.097], [-17.872, 6.691, 14.768], [-16.998, 11.006, 14.848], [-8.166, 9.123, 15.04], [-7.857, 4.611, 16.952], [-8.826, 7.04, 16.949], [-10.758, 5.274, 16.913], [-9.801, 9.522, 16.967], [-11.719, 7.742, 16.873], [-13.6, 5.924, 16.952], [-12.655, 10.202, 16.911], [-14.56, 8.364, 16.963], [-16.574, 6.476, 17.016], [-15.562, 10.781, 16.991], [-17.497, 8.917, 17.04], [-9.303, 4.965, 19.082], [-10.267, 7.41, 19.082], [-12.195, 5.576, 19.082], [-11.231, 9.856, 19.082], [-13.158, 8.022, 19.082], [-15.086, 6.188, 19.082], [-14.122, 10.467, 19.082], [-16.05, 8.633, 19.082], [-17.977, 6.799, 19.082], [-17.014, 11.078, 19.082], [-8.34, 9.244, 19.082], [-7.858, 4.659, 21.187], [-8.822, 7.105, 21.187], [-10.749, 5.271, 21.187], [-9.785, 9.55, 21.187], [-11.713, 7.716, 21.187], [-13.64, 5.882, 21.187], [-12.677, 10.161, 21.187], [-14.604, 8.327, 21.187], [-16.532, 6.493, 21.187], [-15.568, 10.772, 21.187], [-17.496, 8.939, 21.187]]}, "structure_relaxed_by_DFT": {"cell_angstrom": [[0.0, 6.724, 0.0], [-10.602, 0.0, 0.0], [0.0, 0.0, 26.687]], "elements": ["Ge", "Ge", "Ge", "Ge", "Ni", "Ni", "Ni", "Ni", "Ni", "Ni", "Ni", "Ni", "Ge", "Ge", "Ge", "Ge", "Ge", "Ge", "Ge", "Ge", "Ni", "Ni", "Ni", "Ni", "Ni", "Ni", "Ni", "Ni", "Ge", "Ge", "Ge", "Ge", "Ge", "Ge", "Ge", "Ge", "Ni", "Ni", "Ni", "Ni", "Ni", "Ni", "Ni", "Ni", "Ge", "Ge", "Ge", "Ge", "V", "V", "V", "V", "V", "V", "V", "V", "V", "V", "V", "V", "V", "V", "V", "V", "V", "V", "V", "V", "V", "V", "V", "V", "V", "V", "V", "V", "V", "V", "V", "V", "V", "V", "V", "V", "V", "V", "V", "V", "V", "V", "V", "V"], "positions_angstrom": [[-0.943, 6.198, 5.501], [-6.244, 6.198, 5.501], [-1.707, 2.836, 5.5], [-7.008, 2.836, 5.5], [-5.33, 1.479, 6.398], [-0.029, 1.479, 6.398], [-2.621, 4.841, 6.398], [-7.922, 4.841, 6.398], [-0.074, 4.187, 6.594], [-5.375, 4.187, 6.594], [-2.576, 0.824, 6.593], [-7.877, 0.824, 6.593], [-4.301, 6.178, 7.316], [-9.602, 6.178, 7.316], [-3.65, 2.815, 7.316], [-8.951, 2.815, 7.316], [-1.036, 1.02, 8.42], [-6.336, 1.02, 8.42], [-1.615, 4.382, 8.421], [-6.916, 4.382, 8.421], [-5.272, 2.991, 9.187], [-10.573, 2.991, 9.187], [-2.679, 6.353, 9.187], [-7.98, 6.353, 9.187], [0.024, 5.793, 9.479], [-5.326, 5.788, 9.51], [-2.654, 2.44, 9.498], [-7.927, 2.451, 9.55], [-4.338, 1.035, 10.314], [-9.557, 1.039, 10.418], [-3.708, 4.386, 10.41], [-8.988, 4.404, 10.423], [-0.991, 2.714, 11.281], [-6.3, 2.816, 11.387], [-1.582, 5.987, 11.245], [-6.878, 6.094, 11.389], [-5.265, 4.754, 12.476], [-10.636, 4.678, 12.384], [-2.696, 1.286, 11.953], [-7.817, 1.376, 12.349], [-10.935, 0.768, 12.529], [-5.301, 0.646, 12.59], [-2.477, 3.994, 12.512], [-7.868, 4.16, 12.611], [-4.291, 2.658, 13.027], [-9.621, 2.68, 13.087], [-3.382, 6.081, 13.098], [-9.017, 6.22, 12.979], [-9.31, 4.732, 14.92], [-10.162, 7.37, 14.915], [-12.101, 5.631, 14.744], [-11.354, 9.852, 14.78], [-13.198, 8.143, 14.686], [-15.26, 6.258, 15.113], [-14.141, 10.699, 14.942], [-16.123, 8.638, 15.043], [-17.871, 6.676, 14.756], [-16.998, 10.994, 14.826], [-8.179, 9.133, 15.02], [-7.881, 4.61, 16.902], [-8.84, 7.041, 16.891], [-10.778, 5.261, 16.853], [-9.823, 9.517, 16.901], [-11.718, 7.729, 16.8], [-13.599, 5.913, 16.895], [-12.658, 10.192, 16.854], [-14.56, 8.357, 16.899], [-16.589, 6.48, 16.954], [-15.574, 10.777, 16.933], [-17.511, 8.918, 16.985], [-9.312, 4.962, 18.933], [-10.275, 7.407, 18.933], [-12.203, 5.573, 18.933], [-11.239, 9.853, 18.933], [-13.167, 8.019, 18.933], [-15.094, 6.185, 18.933], [-14.13, 10.464, 18.933], [-16.058, 8.63, 18.933], [-17.986, 6.796, 18.933], [-17.022, 11.075, 18.933], [-8.348, 9.241, 18.933], [-7.866, 4.656, 21.037], [-8.83, 7.102, 21.037], [-10.757, 5.268, 21.037], [-9.793, 9.547, 21.037], [-11.721, 7.713, 21.037], [-13.648, 5.879, 21.037], [-12.685, 10.158, 21.037], [-14.612, 8.324, 21.037], [-16.54, 6.49, 21.037], [-15.576, 10.77, 21.037], [-17.504, 8.936, 21.037]]}, "notes_on_the_results": {"warnings": ["The ceramic itself would cleave for less than the work of adhesion, at 3.20 J/m².", "By PET-MAD's energies of known phases, these two would react, by 0.24 eV an atom. This is their contact before any new phase has grown."]}, "run_times": ["search of a film's placings with PET-MAD (92 atoms): 45 s on 16 vCPUs (Intel Xeon).", "r²SCAN+rVV10 relaxation of a slab, 5 runs (44 to 92 atoms): 87 to 414 s each on 16 vCPUs (AMD EPYC, Intel Xeon)."]}